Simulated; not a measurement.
{"material": "amorphous SiO₂/largely crystalline HfO₂ with an oxide layer of 50% La and 50% Y", "family": "dipole layers between amorphous silica and largely crystalline hafnia", "design": {"dopant": "Y", "codopant": "La", "share": 50}, "added_cations_1e14_per_cm2": {"La": 3.63, "Y": 3.63}, "method": "Learned potentials made this structure. NEP89 quenched the two films, and PET-MAD relaxed them, and then, with every mass set to 25 u, melted the middle of the stack at 5000 K, held it at 3200 K for 4.5 ps, cooled it to 1400 K in 9 ps and then to 100 K, and relaxed it. r²SCAN at 500 eV (PAW, Γ point, dipole correction) then relaxed it for up to 12 steps, towards 0.12 eV/Å. Atoms tagged 0 stayed where the potentials put them, and those tagged 2 moved as one body. The undoped stacks' and crystalline oxides' values were calculated beforehand in the DFT code, with the same PAW files. A threshold shift is the vacuum step of a blank, which is the same stack with a layer of HfO₂, less this stack's.", "check_against_measurements": "This method missed its check: for six elements, differences between mean shifts were 0.32 V off, where 0.25 was allowed and predicting no change gives 0.44. That supports a large change's direction, and not its size. The other quantities are unchecked. Measured with Y alone, in other stacks: −0.14 V for 0.1 nm of its oxide, and −0.22 V for 0.7 nm (Zheng et al., IEEE Transactions on Electron Devices, 2022).", "limits": "There is no silicon channel, gate metal or fixed charge, and the layer was put at the interface by hand. The potentials have no explicit long-range electrostatics. PET-MAD's energies favour large dipoles more than r²SCAN's do, so it probably exaggerates differences between layers. The slab's free faces can set its gap. The melt's height is fixed by an assumed volume for each oxide, which the added thickness mostly repeats.", "note": "This is one small glass. Its step scatters from glass to glass by 0.6 to 1.2 V, depending on the layer, so only the mean of many is a prediction. A state's shares are as the DFT code divides it among the atoms, and another division would give other shares.", "zero_of_the_shifts": "The blank only adds HfO₂ to HfO₂, which should shift nothing, yet its vacuum step lies 0.26 ± 0.05 V from that of the stack with no layer, for an unknown cause. So the zero of these shifts is unsure by about that much, and those from the blank were mostly more negative than the measured ones.", "threshold_shift_of_all_cells_V": {"mean": -0.47, "standard_error": 0.073, "cells": 127, "mean_from_the_stack_with_no_layer": -0.209}, "r2SCAN": {"vacuum_step_hafnia_less_silica_eV": -1.368, "slab_gap_eV": 4.174, "highest_filled_state_shares": {"O": 0.92, "Si": 0.02, "Hf": 0.01, "Y": 0.01, "La": 0.04}, "lowest_empty_state_shares": {"O": 0.39, "Si": 0.0, "Hf": 0.61, "Y": 0.0, "La": 0.0}, "threshold_shift_V": -0.292, "largest_force_left_eV_per_angstrom": 0.728, "dopants": {"La": {"effective_coordination_number": 5.47, "oxygen_bond_angstrom": 2.418, "share_of_its_oxygens_on_Si": 0.52, "share_of_its_oxygens_on_Hf": 0.52}, "Y": {"effective_coordination_number": 4.43, "oxygen_bond_angstrom": 2.212, "share_of_its_oxygens_on_Si": 0.47, "share_of_its_oxygens_on_Hf": 0.53}}, "Si_O_Si_bridges": 39, "oxygens_on_one_Si": 17, "O_O_bonds": 0}, "structure_from_the_learned_potentials": {"cell_angstrom": [10.5, 10.5, 29.0], "elements": "O O O O O O Si O O O O Si O Si O O O O O O Si Si O O O Si O O Si Si O O Si O O O Si Si O O O Si O Si O Si O O O O O Si Si Si O O Si Si O Si O Si O Si O O O Si O O O Si O Hf Hf O O Hf O Hf Hf O O Hf O O Hf O O O O O Hf Hf Hf O O O O O O Hf O Hf O O O Hf O Hf O Hf Hf Hf O O Hf O O O O O O Hf O O O O O O O O Hf O O O Hf Hf O O Hf Hf O O O Y O La La La O O Y La O O O O O Y O O Y O", "tags": "01110010100100101010101110010100001011001011010001100111001001001101110112221122112222222111111122212222122211122111112121111222112112212122211111111111111111111111", "positions_angstrom": [[5.513, 0.102, 5.362], [9.702, 0.606, 9.632], [3.86, 7.898, 18.148], [6.142, 6.812, 10.121], [1.048, 9.253, 6.125], [4.401, 6.578, 8.25], [4.34, 3.555, 9.506], [0.268, 1.223, 5.321], [8.136, 10.318, 11.67], [9.171, 1.807, 7.307], [7.974, 6.078, 5.193], [2.852, 2.533, 15.525], [6.774, 4.021, 6.171], [9.333, 6.546, 7.934], [5.15, 8.331, 14.643], [2.059, 8.61, 8.439], [6.049, 8.869, 12.068], [5.366, 3.629, 8.253], [9.388, 6.402, 9.513], [2.837, 3.448, 8.812], [5.136, 7.678, 9.172], [8.251, 4.642, 5.971], [5.239, 6.528, 12.668], [7.439, 7.531, 13.937], [1.003, 9.009, 15.63], [6.03, 10.327, 8.376], [4.247, 4.987, 6.208], [6.241, 0.076, 9.949], [10.263, 1.562, 8.459], [2.441, 8.402, 9.98], [8.074, 7.434, 7.38], [4.642, 2.486, 5.954], [9.298, 1.867, 5.687], [9.106, 3.44, 5.249], [10.487, 0.584, 12.151], [2.879, 0.58, 5.861], [6.516, 10.328, 11.554], [2.544, 5.617, 11.248], [4.71, 0.629, 7.835], [7.489, 8.835, 5.266], [2.233, 0.326, 13.14], [4.408, 0.924, 6.245], [2.007, 6.912, 10.46], [1.592, 0.428, 11.704], [7.22, 0.104, 7.322], [8.047, 2.12, 15.722], [5.75, 8.758, 8.139], [9.016, 5.047, 7.36], [2.831, 7.26, 6.305], [1.916, 1.714, 10.74], [1.784, 9.576, 10.836], [1.318, 0.357, 6.241], [1.547, 7.996, 7.032], [1.675, 3.059, 9.894], [6.681, 4.654, 11.687], [1.538, 4.374, 10.846], [7.268, 7.373, 5.946], [4.265, 6.544, 6.628], [5.862, 0.872, 12.557], [5.257, 3.793, 6.64], [1.049, 0.831, 7.778], [5.646, 5.792, 11.286], [5.643, 7.14, 5.986], [7.098, 10.354, 5.71], [4.139, 5.167, 10.609], [4.059, 8.432, 10.119], [0.276, 7.023, 7.314], [9.191, 0.926, 11.162], [4.671, 2.681, 10.749], [0.246, 2.98, 9.127], [8.124, 0.929, 5.049], [5.937, 7.86, 13.329], [1.99, 3.72, 16.29], [0.456, 2.076, 23.521], [0.456, 7.331, 23.519], [5.709, 3.23, 23.942], [5.943, 2.232, 19.437], [9.386, 3.836, 18.333], [9.21, 8.481, 23.943], [9.207, 9.916, 22.415], [0.28, 1.134, 19.811], [9.219, 10.22, 20.318], [2.201, 8.479, 23.945], [7.456, 7.333, 23.524], [7.456, 0.827, 21.934], [3.955, 0.827, 21.932], [2.206, 4.666, 22.422], [5.707, 8.481, 23.951], [9.207, 6.039, 23.892], [5.652, 4.963, 20.356], [3.614, 2.677, 18.526], [2.212, 0.391, 19.964], [0.529, 7.213, 16.42], [5.591, 8.928, 18.564], [5.535, 3.449, 17.403], [0.746, 2.83, 18.867], [7.46, 3.553, 22.127], [3.956, 6.078, 21.937], [0.459, 6.07, 21.939], [2.271, 6.468, 15.791], [0.458, 3.544, 22.13], [3.956, 7.329, 23.523], [5.703, 0.789, 23.889], [2.205, 9.914, 22.414], [7.4, 2.902, 14.436], [0.456, 8.794, 22.12], [2.209, 6.037, 23.893], [5.708, 4.67, 22.418], [6.915, 2.066, 16.907], [4.178, 1.204, 19.774], [9.0, 7.383, 19.668], [5.706, 9.918, 22.42], [9.21, 4.668, 22.421], [7.374, 5.927, 19.848], [9.191, 3.141, 16.395], [9.253, 4.894, 20.263], [9.295, 9.0, 18.497], [5.696, 10.222, 20.332], [2.204, 3.226, 23.95], [10.089, 5.832, 15.449], [3.957, 3.552, 22.133], [2.26, 7.434, 20.254], [6.273, 7.964, 16.997], [3.943, 6.412, 19.814], [8.674, 0.641, 15.326], [9.205, 0.786, 23.887], [3.957, 8.801, 22.134], [0.456, 0.82, 21.936], [4.422, 2.541, 15.933], [7.455, 10.0, 18.312], [7.455, 6.08, 21.939], [0.088, 0.07, 18.158], [7.398, 0.945, 19.797], [9.207, 3.229, 23.947], [5.704, 6.039, 23.892], [5.854, 7.405, 19.837], [7.457, 2.083, 23.517], [0.544, 6.509, 19.867], [7.455, 8.801, 22.133], [2.205, 0.784, 23.886], [3.955, 2.079, 23.518], [2.23, 4.092, 18.28], [0.655, 7.989, 18.325], [0.424, 5.363, 18.127], [2.205, 4.927, 20.199], [0.576, 0.278, 14.556], [5.791, 4.923, 16.055], [2.269, 9.814, 17.568], [9.142, 4.625, 10.96], [8.114, 5.184, 14.625], [2.589, 5.761, 12.8], [7.517, 4.673, 18.255], [7.413, 9.093, 15.583], [5.225, 2.829, 13.097], [9.066, 8.229, 16.655], [4.389, 0.045, 18.166], [2.765, 3.051, 13.986], [8.914, 2.202, 19.459], [8.708, 2.421, 11.244], [1.322, 4.879, 14.3], [3.97, 5.245, 18.099], [2.069, 1.145, 15.889], [4.485, 6.706, 16.25], [9.858, 4.787, 13.075]]}, "structure_after_r2SCAN": {"cell_angstrom": [10.5, 10.5, 29.0], "elements": "O O O O O O Si O O O O Si O Si O O O O O O Si Si O O O Si O O Si Si O O Si O O O Si Si O O O Si O Si O Si O O O O O Si Si Si O O Si Si O Si O Si O Si O O O Si O O O Si O Hf Hf O O Hf O Hf Hf O O Hf O O Hf O O O O O Hf Hf Hf O O O O O O Hf O Hf O O O Hf O Hf O Hf Hf Hf O O Hf O O O O O O Hf O O O O O O O O Hf O O O Hf Hf O O Hf Hf O O O Y O La La La O O Y La O O O O O Y O O Y O", "tags": "01110010100100101010101110010100001011001011010001100111001001001101110112221122112222222111111122212222122211122111112121111222112112212122211111111111111111111111", "positions_angstrom": [[5.513, 0.102, 5.362], [9.711, 0.576, 9.604], [3.878, 8.872, 17.654], [6.209, 6.773, 9.994], [1.048, 9.253, 6.125], [4.401, 6.578, 8.25], [4.34, 3.524, 9.499], [0.268, 1.223, 5.321], [8.257, 10.184, 11.627], [9.171, 1.807, 7.307], [7.974, 6.078, 5.193], [2.938, 3.166, 15.332], [6.774, 4.021, 6.171], [9.333, 6.546, 7.934], [4.451, 8.451, 13.902], [2.059, 8.61, 8.439], [5.928, 8.963, 11.68], [5.366, 3.629, 8.253], [9.382, 6.396, 9.511], [2.837, 3.448, 8.812], [5.147, 7.668, 9.155], [8.251, 4.642, 5.971], [5.52, 6.508, 12.541], [7.094, 8.124, 13.855], [1.096, 9.71, 15.324], [6.03, 10.327, 8.376], [4.247, 4.987, 6.208], [6.352, 0.259, 9.896], [10.263, 1.562, 8.459], [2.428, 8.282, 9.956], [8.074, 7.434, 7.38], [4.642, 2.486, 5.954], [9.298, 1.867, 5.687], [9.106, 3.44, 5.249], [10.62, 0.554, 12.104], [2.879, 0.58, 5.861], [6.633, 10.386, 11.472], [2.576, 5.566, 11.177], [4.71, 0.629, 7.835], [7.489, 8.835, 5.266], [2.451, 0.566, 12.943], [4.408, 0.924, 6.245], [2.002, 6.741, 10.241], [1.709, 0.353, 11.592], [7.22, 0.104, 7.322], [8.038, 2.969, 15.616], [5.75, 8.758, 8.139], [9.016, 5.047, 7.36], [2.831, 7.26, 6.305], [1.931, 1.532, 10.482], [1.773, 9.382, 10.918], [1.318, 0.357, 6.241], [1.547, 7.996, 7.032], [1.695, 2.994, 9.871], [6.689, 4.527, 11.431], [1.632, 4.236, 10.93], [7.268, 7.373, 5.946], [4.265, 6.544, 6.628], [6.241, 0.856, 12.697], [5.257, 3.793, 6.64], [1.049, 0.831, 7.778], [5.729, 5.746, 11.142], [5.643, 7.14, 5.986], [7.098, 10.354, 5.71], [4.182, 5.116, 10.565], [4.038, 8.327, 10.124], [0.276, 7.023, 7.314], [9.291, 0.848, 11.157], [4.636, 2.609, 10.722], [0.239, 2.985, 9.136], [8.124, 0.929, 5.049], [5.69, 8.091, 13.022], [1.891, 4.308, 15.892], [0.378, 3.332, 23.056], [0.378, 8.587, 23.054], [5.631, 4.486, 23.478], [5.784, 3.445, 19.129], [9.273, 4.91, 18.006], [9.132, 9.737, 23.479], [9.129, 11.172, 21.95], [0.206, 2.269, 19.347], [9.121, 11.381, 19.834], [2.123, 9.735, 23.48], [7.378, 8.589, 23.059], [7.378, 2.083, 21.47], [3.877, 2.083, 21.468], [2.128, 5.921, 21.958], [5.629, 9.736, 23.487], [9.129, 7.295, 23.428], [5.568, 6.2, 19.914], [3.435, 3.827, 18.183], [2.117, 1.429, 19.643], [0.364, 8.034, 16.044], [5.542, 10.112, 17.931], [5.46, 4.541, 17.215], [0.678, 3.982, 18.425], [7.382, 4.809, 21.663], [3.878, 7.334, 21.472], [0.381, 7.326, 21.475], [2.115, 6.951, 15.924], [0.38, 4.8, 21.665], [3.878, 8.585, 23.059], [5.625, 2.045, 23.424], [2.127, 11.17, 21.949], [7.155, 3.541, 14.369], [0.378, 10.05, 21.656], [2.131, 7.293, 23.429], [5.63, 5.926, 21.953], [7.07, 3.039, 16.978], [4.05, 2.339, 19.351], [8.914, 8.546, 19.281], [5.628, 11.174, 21.955], [9.132, 5.924, 21.956], [7.332, 7.136, 19.405], [9.122, 4.189, 16.019], [9.202, 6.071, 19.827], [9.199, 10.101, 18.03], [5.648, 11.41, 19.843], [2.126, 4.482, 23.486], [9.991, 6.844, 14.782], [3.879, 4.808, 21.668], [2.207, 8.642, 19.667], [5.919, 9.463, 16.136], [3.914, 7.534, 19.331], [8.699, 1.529, 15.217], [9.127, 2.042, 23.423], [3.879, 10.057, 21.67], [0.378, 2.076, 21.471], [4.486, 3.437, 15.756], [7.387, 11.021, 17.855], [7.377, 7.335, 21.475], [0.042, 1.127, 17.728], [7.289, 2.119, 19.191], [9.129, 4.484, 23.483], [5.626, 7.294, 23.427], [5.879, 8.563, 19.172], [7.379, 3.339, 23.052], [0.474, 7.62, 19.421], [7.377, 10.057, 21.668], [2.127, 2.04, 23.421], [3.877, 3.335, 23.054], [2.116, 5.297, 17.668], [0.466, 8.983, 17.884], [0.194, 6.43, 17.663], [2.111, 6.144, 19.652], [0.844, 1.024, 14.333], [5.797, 5.907, 15.731], [2.188, 10.568, 17.495], [9.155, 4.538, 10.87], [7.922, 5.856, 14.36], [2.621, 5.969, 12.672], [7.415, 5.78, 17.884], [7.472, 10.054, 14.906], [5.194, 2.886, 13.026], [8.932, 9.155, 16.236], [4.245, 1.128, 17.78], [2.812, 3.339, 13.725], [8.872, 3.353, 19.2], [8.795, 2.323, 11.352], [1.098, 5.416, 14.101], [4.033, 6.217, 17.708], [2.285, 1.747, 15.759], [4.374, 7.62, 15.829], [9.784, 4.994, 12.937]]}, "run_times": ["melt and quench of 2 cells with the learned potential PET-MAD, 64 runs (164 atoms): 2,555 to 6,030 s each on 4 vCPUs (AMD EPYC, Intel Xeon).", "r²SCAN relaxation, 128 runs (164 atoms): 91 to 1,056 s each on 16 vCPUs (AMD EPYC, Intel Xeon).", "HSE06 single point, 4 runs (164 atoms): 394 to 1,043 s each on 16 vCPUs (AMD EPYC, Intel Xeon)."]}